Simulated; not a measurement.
{"formula": "NbRh2", "space_group": "Cmmm", "property": "surface energy and work function", "of": {"face": "(0 0 1)", "termination": "half a plane of Nb2Rh, with 3 Rh at 1.91 Å beneath it as cut"}, "method": {"name": "r²SCAN on a slab", "program": "dft", "known_error": "In our r²SCAN tests, work functions were 0.2 eV too low on average and up to 0.7 (37 faces of 16 crystals), and five elements' mean surface energies within 21% of measurement; compounds' are untested."}, "notes": ["The surface stress is rough: in our test on one face of a metal, it went from 0.8 to 1.9 N/m with the mesh and the thickness.", "The cut leaves half of one plane on each side, and a face that ends in a whole plane can have very different values.", "The cut breaks 34.2 Nb–Rh (2.66 to 2.88 Å), 17.1 Rh–Rh (2.73 to 2.77 Å) and 8.6 Nb–Nb (3.01 Å) bonds per nm², for the two new faces together.", "The slab is bare and stoichiometric. A learned potential (PET-OMat) chose its cut and starting positions, from which r²SCAN relaxed it. A reconstruction may have been missed, and no other thickness was tried."], "values": {"surface_energy_J_per_m2": 2.87, "work_function_eV": 4.05, "tensile_surface_stress_averaged_over_directions_N_per_m": 0.9, "outer_atoms_move_out_from_slab_middle_A": {"Nb": -0.31, "Rh": -0.1}}, "structure": {"cell": {"a": 3.898, "b": 11.988, "c": 3.83}, "sites": [["Nb", "4i", 0, 0.3455, 0], ["Rh", "2a", 0, 0, 0], ["Rh", "2c", 0.5, 0, 0.5], ["Rh", "4j", 0, 0.1665, 0.5]], "relaxed_in": "r²SCAN", "starting_structure": "a calculated one from the Open Quantum Materials Database", "slab": {"atoms": 48, "thickness_A": 15.3, "surface_cell": {"a": 3.9, "b": 11.99, "gamma": 90.0}}}, "ground_state": {"method": "r²SCAN", "program": "dft", "energy_above_hull_meV_per_atom": 0, "magnetic_order": "none"}, "notes_on_the_results": {"notes": ["Another cut of this face gives 2.79 J/m², as the mean of its two sides."]}, "run_times": {"this_property": ["The learned potential PET-OMat, first guess at the structure, which DFT may not use (6 atoms): 9 s on 4 vCPUs (AMD EPYC).", "The learned potential PET-OMat, screening and relaxations of candidate slabs, 3 runs (at most 112 atoms): from 22 s (1 face) to 1.9 min (13 faces) on 16 vCPUs (AMD EPYC), summing to 2.9 min.", "r²SCAN relaxation in a fixed cell, 5 runs (cell with vacuum): from 33 s (18 atoms, 100 k-points, 4 steps) to 1.9 min (24 atoms, 60 k-points, 5 steps) on 16 vCPUs (Intel Xeon), summing to 6.4 min.", "r²SCAN single point, 10 runs: from 15 s (12 atoms, 1,190 k-points) to 2.6 min (36 atoms, 100 k-points, cell with vacuum) on 16 vCPUs, summing to 7.7 min.", "Together these used 4.5 vCPU-hours.", "These runs were for 5 cuts of its faces together."]}}